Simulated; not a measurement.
{"formula": "Ir2S3", "space_group": "Pbcn", "property": "relaxed structure and ground state", "method": {"name": "RPBE", "program": "dft", "in_general": "The crystal is relaxed with density functional theory in a plane-wave PAW code, using RPBE, a GGA functional, with spin. DFT starts from a learned potential's guess (PET-MAD or PET-OMat) where that lies near the starting structure, and from the starting structure too where the guess goes far. A few collinear magnetic orders are tried wherever a moment survives, and the relaxation keeps the starting symmetry unless such an order lowers it. All this is at 0 K, for perfectly ordered crystals, without zero-point energy, spin–orbit coupling, a Hubbard U or long-range dispersion forces."}, "structure": {"cell": {"a": 8.582, "b": 6.092, "c": 6.227}, "sites": [["Ir", "8d", 0.1078, 0.2492, 0.0297], ["S", "4c", 0, 0.5443, 0.25], ["S", "8d", 0.1498, 0.1094, 0.3909]], "relaxed_in": "RPBE", "starting_structure": "a calculated one from the Materials Project", "before_relaxation": {"space_group": "Pbcn", "cell": {"a": 8.514, "b": 6.04, "c": 6.175}, "sites": [["Ir", "8d", 0.108, 0.2492, 0.0296], ["S", "4c", 0, 0.5447, 0.25], ["S", "8d", 0.1501, 0.1094, 0.3911]]}}, "values": {"volume_Å3_per_atom": 16.28, "density_g_per_cm3": 9.81, "formation_energy_eV_per_atom": -0.257, "band_gap_eV": 0.73, "least_direct_gap_eV": 0.77, "magnetic_order": "none"}, "notes_on_the_results": {"notes": ["Relaxed Ir₂S₃: space group Pbcn, 20 atoms in the primitive cell, 16.28 Å³ per atom, 9.81 g/cm³", "Neighbours: Ir has 6 S at 2.34 to 2.44 Å [IrS₆ octahedron, angles 78 to 109°]. S1 has 4 Ir (2 at 2.34 and 2 at 2.44 Å). S2 has 4 Ir at 2.38 to 2.43 Å. The shortest Ir–Ir distance is 3.31 Å.", "Formation energy: −0.257 eV per atom, from fcc Ir (space group Fm-3m) and orthorhombic S₈ (space group Fddd).", "Magnetism: no moments survive from a start with parallel spins.", "Band gap (RPBE): 0.73 eV, indirect, from Γ to a point near k = (0, 0.24, 0). At their nearest, the two edges' k-points lie 0.25 Å⁻¹ apart. The least direct gap is 0.77 eV, at Γ. Here k is in the reciprocal axes of the conventional cell."]}, "run_times": {"this_calculation": ["RPBE single point, 3 runs (20 atoms): from 19 s (192 k-points) to 26 s (36 k-points, spin-polarised) on 4 vCPUs (AMD EPYC), summing to 64 s.", "RPBE relaxation (20 atoms, 72 k-points, 6 steps): 20 s on 16 vCPUs (Intel Xeon).", "RPBE single point with band energies (20 atoms, 72 k-points, bands at 103 k-points): 22 s on 16 vCPUs (Intel Xeon).", "RPBE single point with band energies (20 atoms, 72 k-points, bands at 11 k-points): 12 s on 4 vCPUs (AMD EPYC).", "Together these used 16 vCPU-minutes."]}}